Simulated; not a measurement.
{"formula": "Zn4B6O13", "space_group": "I-43m", "property": "point defect", "of": {"defect": "O vacancy", "site": ["O", "24g", 0.14, 0.14, 0.4151]}, "method": {"name": "DD-RSH-CAM supercell at one k-point, with the atoms held where r²SCAN left them after a search in PBEsol, and corrected for its size", "program": "VASP 6.6.1, with our DFT code for the band gap and the permittivities, and pydefect 0.10.1 for the correction", "known_error": "Seven anion vacancies' levels were 0.2 eV from measured ones on average."}, "notes": ["In our tests on nine oxides of Zn, Cd or main-group metals, DD-RSH-CAM's gap was always wider than the measured one, by 0.7 eV on average. So this gap may be too wide, and levels may lie nearer one edge or both than is given.", "The remaining notes are on the crystal's structure and ground state.", "The gap in r²SCAN is typically 20 to 30% too narrow, by our tests."], "caution": "Some of these results are doubtful; see the notes after them.", "values": {"host_band_gap_eV": 7.58, "stable_charges": [2, 0], "further_charges_may_be_stable": true, "transition_levels": [{"charges": "+2/0", "above_valence_band_eV": 5.41, "below_conduction_band_eV": 2.17}]}, "structure": {"cell": {"a": 7.462}, "sites": [["Zn", "8c", 0.1527, 0.1527, 0.1527], ["B", "12d", 0.25, 0.5, 0], ["O", "2a", 0, 0, 0], ["O", "24g", 0.14, 0.14, 0.4151]], "relaxed_in": "r²SCAN", "starting_structure": "a measured one from the Crystallography Open Database"}, "ground_state": {"method": "r²SCAN", "program": "our DFT code", "energy_above_hull_meV_per_atom": 0, "magnetic_order": "none"}, "notes_on_the_results": {"notes": ["Charges from +2 to 0 were calculated, in a supercell of 92 atoms whose images lie 10.6 Å apart. There, at one mean-value k-point, away from Γ, VASP relaxed eight defect structures with PBEsol, and then, with r²SCAN, the best at each charge that the defect held. A relaxation stops, often at its first step in the second functional, once it is predicted to gain under 4 meV more in the first or 8 meV in the second, and that gain is counted. One that runs out of steps may have up to 50 meV left. The size correction (after Kumagai and Oba) uses a static permittivity of 7.3. Of two sites it is on the one that is lowest at a charge of +2, by 2.16 eV in PBEsol. Its other charges were started only there, and on another site its levels may differ.", "VASP then ran DD-RSH-CAM on three of the defect's structures and on the perfect cell, with the atoms held. Those are the states that were stable in r²SCAN or might become so, and the hybrid hasn't tested any other charge. The valence-band top is the perfect cell's highest level, moved by r²SCAN's step from its k-point to the true top, and the gap of 7.6 eV is DD-RSH-CAM's by our DFT code. DD-RSH-CAM's share of exact exchange falls from 100% at short range to 32% at long range, which is the inverse of the crystal's electronic permittivity, and is half way between at 0.3 Å.", "As the Fermi level rises through the gap, the defect's charge seems to go from +2 to 0. (+2/0) lies 5.41 eV above the valence-band top and 2.17 eV below the conduction-band bottom. It takes more than one electron at once (negative U), and there the charge +1 lies 0.15 eV higher. No negative state was found to be stable in the gap.", "Counting from the valence-band top, the study from r²SCAN's energies, in HSE06's gap of 5.5 eV, has (+2/0) at 3.64 eV. That puts (+2/0) 1.84 eV below HSE06's conduction-band bottom.", "At a charge of +2, its 2 nearest B (at first 1.47 Å away) move about 0.4 Å outwards. At a charge of 0, its 2 nearest B (at first 1.47 Å away) move about 0.1 Å outwards.", "At a charge of 0, DD-RSH-CAM leaves a force of 0.8 eV/Å, net of any in the perfect cell, on an atom, so that state might gain up to some tenths of an eV by relaxing.", "No run was made at a negative charge, since the search stops where PBEsol shows no level of the defect's own for more electrons, so such a state isn't ruled out.", "The study in r²SCAN has these doubts, which the hybrid hasn't tested. A separate search, for the crystal's neutral vacancies, which our DFT code relaxed from a learned potential's guesses, found this defect lower, with a formation energy at the valence-band top of 0.96 eV at a charge of 0, though perhaps on another site. So a stable charge or a level may be missing or wrong here."]}, "run_times": {"this_property": ["Our DFT code, r²SCAN DFPT permittivity and Born charges with their ground state (23 atoms, 4×4×4 k-mesh, further k-points of its own for the field's response): 8 s on 16 vCPUs (AMD EPYC).", "Our DFT code, RPA@r²SCAN dielectric matrix at one q-point with its ground state (23 atoms, 2×2×2 k-mesh, 867 empty bands, 150 eV screening cutoff): 25 s on 16 vCPUs (Intel Xeon).", "Our DFT code, DD-RSH-CAM single point (23 atoms, 3×3×3 k-mesh): 27 s on 16 vCPUs (Intel Xeon).", "Our DFT code, DD-RSH-CAM's screened stand-in single point with band energies (23 atoms, 3×3×3 k-mesh, bands at 1 k-point): 31 s on 16 vCPUs (Intel Xeon).", "Our DFT code, r²SCAN single point (23 atoms, 4×4×4 k-mesh): 10 s on 4 vCPUs (AMD EPYC).", "Our DFT code, HSE06 single point with band energies (23 atoms, 3×3×3 k-mesh, bands at 1 k-point): 18 s on 16 vCPUs (AMD EPYC).", "Our DFT code, r²SCAN single point with band energies (23 atoms, 5×5×5 k-mesh, bands at 4 k-points): 12 s on 4 vCPUs (AMD EPYC).", "Our DFT code, r²SCAN DFPT Γ-point phonons, permittivity and Born charges with their ground state (23 atoms, 4×4×4 k-mesh, further k-points of its own for the field's response): 81 s on 4 vCPUs (AMD EPYC 9R45).", "pydefect, finite-size charge corrections, 9 runs: 2 to 5 s each on 4 vCPUs, summing to 28 s.", "Its runs, timed or not, include those on the perfect crystal, and the semilocal search for the defect's structures."]}}